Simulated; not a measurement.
{"formula": "Sc2TaGe2", "space_group": "P4/mbm", "property": "relaxed structure and formation energy", "method": {"name": "r²SCAN", "program": "dft", "known_error": "On alloys and other crystals with few anions or none in our tests, it missed measured formation enthalpies by 0.05 eV per atom and volumes by 1.5% on average. Its competing phases and elements may have used any of our builds. Put on one zero, their energies agreed within 0.13 meV per atom in nine of ten, but about one magnetic run in fifty ended in another state."}, "notes": ["A learned potential took the relaxation's first steps, and DFT finished it. No distortion of lower symmetry was looked for, except any that an order of spins or orbitals brings, so the crystal may be unstable against one.", "The values with spin–orbit coupling rest on a further run, with no atom moved and the spins started along c. All the others leave it out.", "The hull is built from a list of measured and predicted phases of these elements, in the same method. Most of those were relaxed by a learned potential and then loosely by DFT, which in a few left the potential's cell as it was.", "In our tests the cohesive energies of 22 transition metals missed by 0.4 eV per atom on average, and a compound carries its elements' errors in proportion.", "The states at the Fermi level are averaged over about 0.1 eV.", "The formation energy is relative to hcp Sc (ferromagnetic in r²SCAN, unlike the real metal; the moments lower that metal by about 40 meV per Sc atom), bcc Ta and diamond Ge.", "Our list of phases has no other structure of this formula, so none was compared.", "The magnetic orders were compared without spin–orbit coupling, which is strong on Ta, and can change which is lowest."], "caution": "Some of these results are doubtful; see the notes after them.", "values": {"formation_energy_eV_per_atom": -0.675, "energy_above_hull_meV_per_atom": 101, "cohesive_energy_eV_per_atom": 5.43, "band_gap_eV": 0.0, "states_at_fermi_level_per_eV_per_atom": 0.35, "unenhanced_sommerfeld_coefficient_mJ_per_K2_per_mol_of_atoms": 0.81, "density_g_per_cm3": 7.43, "volume_Å3_per_atom": 18.59, "magnetic_order": "antiferromagnetic", "kind_of_order_is_decided_in_this_method": true, "net_moment_μB_per_formula_unit": 0.0, "formation_energy_with_spin_orbit_eV_per_atom": -0.675, "band_gap_with_spin_orbit_eV": 0.0, "states_at_fermi_level_with_spin_orbit_per_eV_per_atom": 0.35, "dimensions_of_bonding": 3, "is_polar": false, "nearest_neighbours_Å": {"Ge–Ge": 2.62, "Sc–Ge": 2.71, "Ta–Ge": 2.72}, "neighbours": {"Sc": "6 Ge (2 at 2.71 and 4 at 2.88 Å), 4 Ta at 3.21 Å and 5 Sc (1 at 3.40 and 4 at 3.65 Å)", "Ta": "4 Ge at 2.72 Å and 8 Sc at 3.21 Å [distorted cuboctahedron]", "Ge": "1 Ge at 2.62 Å, 6 Sc (2 at 2.71 and 4 at 2.88 Å) and 2 Ta at 2.72 Å"}, "shortest_distances_of_other_pairs_Å": {"Ta–Ta": 3.83}, "lowest_mixture_of_other_formulas": [{"formula": "Sc2Ta3Ge4", "space_group": "P2_1/c", "share_of_atoms": 0.45, "formation_energy_eV_per_atom": -0.685, "structure_is_from": "Alexandria"}, {"formula": "Sc5Ge3", "space_group": "P6_3/mcm", "share_of_atoms": 0.4, "formation_energy_eV_per_atom": -0.919, "structure_is_from": "the Materials Project"}, {"formula": "ScTaGe", "space_group": "P4/nmm", "share_of_atoms": 0.15, "formation_energy_eV_per_atom": -0.667, "structure_is_from": "OQMD"}], "energy_above_that_mixture_meV_per_atom": 101}, "structure": {"cell": {"a": 6.965, "c": 3.832}, "sites": [["Sc", "4g", 0.1725, 0.6725, 0], ["Ta", "2b", 0, 0, 0.5], ["Ge", "4h", 0.367, 0.867, 0.5]], "relaxed_in": "r²SCAN", "before_relaxation": {"source": "a calculated one from the Alexandria database", "space_group": "P4/mbm", "cell": {"a": 7.022, "c": 3.786}, "sites": [["Sc", "4g", 0.1717, 0.6717, 0], ["Ta", "2b", 0, 0, 0.5], ["Ge", "4h", 0.3656, 0.8656, 0.5]]}}, "notes_on_the_results": {"notes": ["Only some starts reach its moments, and DFT often gives such a metal moments that the real one lacks, so this one's may not be real."]}, "run_times": {"relaxation_and_ground_state": ["The learned potential PET-MAD, first guess at the structure, which DFT may not use (10 atoms): 16 s on 4 vCPUs (AMD EPYC).", "r²SCAN single point, 10 runs (10 atoms): from 7 s (225 k-points, light settings) to 17 s (225 k-points, spin-polarised, light settings) on 4 vCPUs (AMD EPYC), summing to 2.1 min.", "r²SCAN single point, 7 runs (20 atoms, spin-polarised): from 11 s (96 k-points, light settings) to 46 s (250 k-points) on 16 vCPUs (AMD EPYC), summing to 2.5 min.", "r²SCAN relaxation, 2 runs (10 atoms, 192 k-points): 18 s (4 steps) and 20 s (5 steps) on 4 vCPUs (AMD EPYC).", "r²SCAN relaxation (20 atoms, 96 k-points, spin-polarised, 4 steps): 22 s on 16 vCPUs (AMD EPYC).", "r²SCAN single point with band energies (20 atoms, 250 k-points, bands at 88 k-points, spin-polarised): 61 s on 16 vCPUs (AMD EPYC).", "r²SCAN single point with density of states (20 atoms, 54 k-points, 432-point k-mesh for the density of states, spin-polarised): 22 s on 16 vCPUs (Intel Xeon).", "r²SCAN+SOC single point with density of states (20 atoms, 54 k-points, 432-point k-mesh for the density of states): 76 s on 16 vCPUs (AMD EPYC).", "Together these used 1.7 vCPU-hours."]}}